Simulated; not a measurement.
{"formula": "Pr2(HPO3)3·H2O", "space_group": "P2_1/c", "property": "Bader charges", "method": {"name": "r²SCAN, with Bader's analysis of the density", "program": "our DFT code", "known_error": "In our tests on ten compounds of lanthanides with 4f in the core, our DFT code's charge on the lanthanide was 0.03 to 0.08 e higher than VASP's, and no other element's differed by more."}, "notes": ["Sites are numbered by element in the order of the structure's list, and are given only where an element's atoms differ by 0.05 e or more.", "A Bader charge is not an oxidation state: in a salt it's usually smaller, and in an alloy it also counts how the atoms share the space.", "Our own script averages the atoms' charges, and gives any maximum of the density on a bond between two like atoms of a non-metal or metalloid to those atoms.", "The remaining notes are on the crystal's structure and ground state.", "Pr is calculated as trivalent, with its 4f electrons held in the core, so their moment and levels are left out. Its PAW file is pslibrary's, regenerated with an added f projector that was set by agreement with VASP.", "Pr's filled 4f level can really lie above the anions' bands, and narrow the gap greatly.", "The gap in r²SCAN is usually too narrow, unless a real 4f level lies inside it."], "structure": {"cell": {"a": 9.631, "b": 8.043, "c": 13.609, "beta": 113.49}, "sites": [["Pr", "4e", 0.0903, 0.2131, 0.462], ["Pr", "4e", 0.317, 0.079, 0.2676], ["H", "4e", 0.1439, 0.7453, 0.3336], ["H", "4e", 0.2788, 0.0714, 0.83], ["H", "4e", 0.3056, 0.7296, 0.5212], ["H", "4e", 0.3606, 0.0308, 0.7516], ["H", "4e", 0.4972, 0.1074, 0.0204], ["P", "4e", 0.0447, 0.6158, 0.3286], ["P", "4e", 0.2679, 0.6951, 0.1], ["P", "4e", 0.4446, 0.2488, 0.0542], ["O", "4e", 0.057, 0.1681, 0.1144], ["O", "4e", 0.061, 0.0883, 0.2897], ["O", "4e", 0.14, 0.0362, 0.8796], ["O", "4e", 0.1444, 0.564, 0.0445], ["O", "4e", 0.1925, 0.6719, 0.6434], ["O", "4e", 0.3361, 0.1894, 0.1053], ["O", "4e", 0.3451, 0.1167, 0.7974], ["O", "4e", 0.3431, 0.1556, 0.453], ["O", "4e", 0.4115, 0.6181, 0.1809], ["O", "4e", 0.4179, 0.66, 0.8707]], "relaxed_in": "r²SCAN", "starting_structure": "a calculated one from the Materials Project"}, "values": {"mean_charges_e": {"Pr": 2.38, "H": -0.1, "P": 3.67, "O": -1.53}, "charges_of_unlike_sites_e": {"H1": -0.58, "H2": 0.64, "H3": -0.59, "H4": 0.64, "H5": -0.6, "O1": -1.56, "O2": -1.56, "O3": -1.55, "O4": -1.56, "O5": -1.56, "O6": -1.55, "O7": -1.29, "O8": -1.55, "O9": -1.55, "O10": -1.55}, "mean_basin_volumes_Å3": {"Pr": 17.1, "H": 6.2, "P": 3.7, "O": 16.5}}, "ground_state": {"method": "r²SCAN", "program": "our DFT code", "energy_above_hull_meV_per_atom": 29, "magnetic_order_without_4f_moments": "none"}, "run_times": {"this_property": ["Our DFT code, r²SCAN single point with Bader charges (80 atoms, 40 k-points): 59 s on 16 vCPUs (AMD EPYC)."]}}